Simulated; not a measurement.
{"formula": "NaSrSn2", "space_group": "Cmcm", "property": "band gap", "method": {"name": "HSE06, without phonons or spin–orbit coupling", "program": "dft", "known_error": "In our tests HSE06 closed several narrow gaps, of up to 0.3 eV, and an optical one of 0.75 eV. A zero can also be false where the real crystal has a lower symmetry."}, "values": {"band_gap_eV": 0.0, "band_gap_with_spin_orbit_eV": null}, "structure": {"cell": {"a": 5.02, "b": 13.886, "c": 7.432}, "sites": [["Na", "4c", 0, 0.2204, 0.25], ["Sr", "4c", 0, 0.9391, 0.25], ["Sn", "8f", 0, 0.399, 0.5579]], "relaxed_in": "r²SCAN", "starting_structure": "a calculated one from the Alexandria database"}, "ground_state": {"method": "r²SCAN", "program": "dft", "energy_above_hull_meV_per_atom": 17, "band_gap_eV": 0.0, "band_gap_with_spin_orbit_eV": 0.0, "magnetic_order": "none"}, "notes_on_the_results": {"notes": ["HSE06 with spin–orbit coupling wasn't run, since so plain a metal would have no gap with it either."]}, "run_times": {"this_property": ["HSE06 single point with band energies (8 atoms, 72 k-points, bands at 7 k-points): 29 s on 16 vCPUs (Intel Xeon)."]}}